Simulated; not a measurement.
{"formula": "KThF5", "space_group": "C2/c", "property": "spin–orbit splittings at the band edges", "method": {"name": "r²SCAN with spin–orbit coupling", "program": "dft", "known_error": "In our tests on 11 semiconductors with no atom heavier than tellurium, r²SCAN's split-off energies were typically 5% under the measured ones (in Carrier and Wei, arXiv:cond-mat/0403409), while its gaps are usually too narrow, and its spin splittings have had only one test against measurement (Sakano et al., arXiv:1205.3005)."}, "notes": ["The bands, and so the gap, were made self-consistent with spin–orbit coupling, with no atom moved.", "The crystal has an inversion, which with time reversal keeps every level twofold, so no band's spins are split.", "Coordinates of k are in the reciprocal axes of the conventional cell.", "The remaining notes are on the crystal's structure and ground state.", "The gap of a halide in r²SCAN is typically 25 to 35% too narrow, by our tests.", "With spin–orbit coupling a gap in r²SCAN is usually too narrow, so it needn't be nearer the real one than the gap without."], "structure": {"cell": {"a": 4.555, "b": 16.804, "c": 6.051, "beta": 93.05}, "sites": [["K", "4e", 0, 0.1821, 0.25], ["Th", "4e", 0, 0.4211, 0.25], ["F", "4e", 0, 0.8847, 0.25], ["F", "8f", 0.0125, 0.3207, 0.0111], ["F", "8f", 0.2316, 0.4682, 0.5927]], "relaxed_in": "r²SCAN", "starting_structure": "a calculated one from the Alexandria database"}, "values": {"r²SCAN_gap_without_the_coupling_eV": 7.38, "r²SCAN_gap_with_the_coupling_eV": 7.23, "valence_top_at": "near k = (0.31, 0.06, 0.32)", "conduction_bottom_at": "near k = (0.5, 0.17, 0)", "valence_spin_splitting_meV": 0, "valence_spin_splitting_coefficient_α_eV_Å": 0, "conduction_spin_splitting_meV": 0, "conduction_spin_splitting_coefficient_α_eV_Å": 0}, "ground_state": {"method": "r²SCAN", "program": "dft", "energy_above_hull_meV_per_atom": 34, "magnetic_order": "none"}, "notes_on_the_results": {"notes": ["Without the coupling, neither edge is a threefold level that lies clear of the other bands, so no split-off energy is given."]}, "run_times": {"this_property": ["r²SCAN+SOC single point with band energies (14 atoms, 40 k-points, with a search for the band edges over many further k-points): 15 s on 16 vCPUs (Intel Xeon)."]}}